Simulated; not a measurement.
{"formula": "Pb2CdUO6", "space_group": "P2_1/c", "property": "Seebeck coefficient against doping and temperature", "of": {"carriers": "holes"}, "method": {"name": "Boltzmann equation at a constant relaxation time, on HSE06's bands with spin–orbit coupling, as our own script fitted them to its levels and r²SCAN's", "program": "The DFT code and BoltzTraP2 26.3.1", "known_error": "In our only tests with gaps over 1 eV in r²SCAN, on three oxides and TiCoSb, whose gaps reach 2.2 eV, it fell short of all 14 measured coefficients, typically by a third. Our checks add no k-points between the lines that a note describes, so a value can occasionally be off by several times what they show, above all where many bands cross near an edge, as in a supercell."}, "notes": ["Each mass is that of one parabolic band with as many holes and the same conductivity or Seebeck coefficient.", "The values without an axis are for grains of all orientations side by side. In so low a symmetry the axes are the conductivity's principal ones, which are found anew at each doping and temperature.", "While one sign of carrier conducts, the coefficient depends on how the relaxation time changes with energy, and not on its length. The second set of values has scattering in proportion to the density of states, which in doped crystals missed measurements by more, nearly always falling short, and sometimes had the wrong sign.", "The highest power factor is sought among the dopings of 10¹⁷ to 10²¹ per cm³ that give the coefficient the carriers' own sign, and leave the Fermi level within 0.5 eV of the gap.", "Doping only moves the Fermi level in the static crystal's bands, which is crude at 10²¹ per cm³. Phonon drag and polarons are left out, and whether the crystal can be so doped or so heated isn't calculated.", "The remaining notes are on the crystal's structure and ground state.", "Where empty 5f levels set the gap, that in r²SCAN can be far narrower than a hybrid functional's, and we haven't tested it against measurement.", "With spin–orbit coupling a gap in r²SCAN is usually too narrow, so it needn't be nearer the real one than the gap without."], "caution": "Some of these results are doubtful; see the notes after them.", "values": {"net_doping_per_cm3": [1e+18, 1e+19, 1e+20, 1e+21], "seebeck_coefficient_microvolt_per_K": {"300 K": [598, 402, 218, 87], "600 K": [708, 510, 315, 138], "900 K": [756, 558, 360, 169]}, "seebeck_coefficient_with_scattering_by_density_of_states_microvolt_per_K": {"300 K": [505, 310, 136, 19], "600 K": [623, 425, 232, 74], "900 K": [687, 489, 293, 113]}, "seebeck_coefficient_by_axis_microvolt_per_K": {"best conducting": {"300 K": [599, 404, 220, 85], "600 K": [707, 509, 314, 141], "900 K": [760, 562, 364, 173]}, "second": {"300 K": [606, 408, 221, 90], "600 K": [712, 514, 318, 133], "900 K": [751, 552, 355, 161]}, "third": {"300 K": [582, 386, 206, 84], "600 K": [703, 505, 311, 141], "900 K": [758, 560, 362, 174]}}, "conductivity_over_relaxation_time_1e18_per_ohm_m_s": {"300 K": [0.02, 0.2, 1.9, 14], "600 K": [0.015, 0.15, 1.4, 12], "900 K": [0.011, 0.11, 1.1, 9.3]}, "conductivity_over_relaxation_time_by_axis_1e18_per_ohm_m_s": {"best conducting": {"300 K": [0.025, 0.25, 2.4, 18], "600 K": [0.018, 0.18, 1.8, 15], "900 K": [0.014, 0.14, 1.3, 12]}, "second": {"300 K": [0.023, 0.23, 2.2, 17], "600 K": [0.017, 0.17, 1.7, 14], "900 K": [0.013, 0.13, 1.3, 11]}, "third": {"300 K": [0.013, 0.13, 1.2, 8.1], "600 K": [0.0088, 0.088, 0.85, 6.8], "900 K": [0.0066, 0.065, 0.64, 5.5]}}, "fermi_level_below_the_valence_band_top_eV": {"300 K": [-0.11, -0.05, 0.02, 0.13], "600 K": [-0.29, -0.17, -0.05, 0.1], "900 K": [-0.5, -0.33, -0.14, 0.05]}, "conductivity_mass_in_electron_masses": {"300 K": [1.4, 1.4, 1.5, 2.0], "600 K": [1.9, 1.9, 2.0, 2.4], "900 K": [2.6, 2.6, 2.6, 3.0]}, "seebeck_mass_in_electron_masses": {"300 K": [2.3, 2.3, 2.4, 3.0], "600 K": [2.6, 2.6, 2.7, 2.7], "900 K": [2.5, 2.5, 2.5, 2.4]}, "highest_power_factor_over_relaxation_time_1e10_W_per_m_K2_s": {"300 K": 11, "600 K": 23, "900 K": 27}, "doping_at_that_power_factor_per_cm3": {"300 K": 5e+20, "600 K": 7e+20, "900 K": 8e+20}, "seebeck_coefficient_at_that_power_factor_microvolt_per_K": {"300 K": 121, "600 K": 168, "900 K": 187}, "gap_of_these_bands_eV": 2.98}, "structure": {"cell": {"a": 5.884, "b": 6.1, "c": 10.408, "beta": 124.46}, "sites": [["Pb", "4e", 0.2453, 0.0462, 0.7341], ["Cd", "2a", 0, 0, 0], ["U", "2d", 0.5, 0, 0.5], ["O", "4e", 0.1672, 0.1742, 0.4751], ["O", "4e", 0.2774, 0.7255, 0.4518], ["O", "4e", 0.3497, 0.0415, 0.2577]], "relaxed_in": "r²SCAN", "starting_structure": "a calculated one from the Materials Project"}, "ground_state": {"method": "r²SCAN", "program": "dft", "energy_above_hull_meV_per_atom": 20, "magnetic_order": "none"}, "notes_on_the_results": {"notes": ["Those differ slightly, which adds to the error of any difference between the runs, and can by itself fail a check.", "The bands are r²SCAN's, corrected by a fit to HSE06's own levels at 48 k-points. Near the edges the fit misses a point that is left out of it by about 8 meV, on average.", "The bands have a gap of 2.98 eV, against a gap of 1.69 eV in r²SCAN with spin–orbit coupling. HSE06 places f bands only roughly, so these results would be unreliable if the narrow f bands of U lay near a band edge, which this calculation doesn't tell.", "Within 0.3 eV of their top, the valence bands have maxima at the zone-boundary point k = (0.5, 0.5, −0.5) (one valley), at Γ (one valley, 0.02 eV lower), at the zone-boundary point k = (0.5, 0.5, −0.5) (one valley, 0.12 eV lower) and at a point near k = (0.22, 0.2, −0.2) (4 valleys, 0.28 eV lower). Here k is in the reciprocal axes of the conventional cell. Valleys with a barrier of under 15 meV between them count as one. Where two bands cross, the interpolation can make the crossing look like a valley.", "The sums count the calculated bands' states within 1.2 eV of the band edges, with BoltzTraP2's limit on the Fermi function's argument (fd._FD_XMAX) set to 60. For the second set, our script finds the mean squared velocity at each energy in bins of 0.005 meV, on up to eight randomly shifted k-meshes.", "BoltzTraP2 interpolated the bands from 642 k-points that symmetry leaves distinct, and misses further points near the edges by about 1 meV. The crystal's lattice planes lie up to 8.6 Å apart, so each k-point near a band edge was put on a line of 12 across the zone, at right angles to those planes. As a check, the sums were repeated with lines of half as many, and with a Fourier series that is smoother from one line to the next, each time with other random shifts. That changes the given tables of Seebeck coefficients and conductivities by 2% or less, with a coefficient's size taken as at least 86 μV/K and at most 500."]}, "run_times": {"this_property": ["r²SCAN+SOC single point with band energies, 7 runs (20 atoms, 36 k-points): from 19 s (bands at 36 k-points) to 57 s (bands at 54 k-points) on 16 vCPUs, summing to 4.7 min.", "Gaussian-process model of a hybrid's correction to the bands, 4 runs: 1 to 3 s each on 4 vCPUs (AMD EPYC), summing to 8 s.", "HSE06+SOC single point with band energies, 4 runs (20 atoms, 12 k-points, light settings): from 9.7 min to 24 min (both of those: bands at 12 k-points) on 32 vCPUs, summing to 68 min.", "r²SCAN+SOC single point with band energies, 7 runs (20 atoms, 36 k-points): from 3.2 min to 8.4 min (both of those: bands at 68 k-points) on 16 vCPUs (Intel Xeon), summing to 44 min.", "BoltzTraP2, band interpolation and Boltzmann transport, 3 runs (20 atoms, 16 bands): from 17 s to 22 s (both of those: 642 irreducible k-points) on 4 vCPUs (Intel Xeon), summing to 57 s.", "BoltzTraP2, band interpolation and search for valleys (20 atoms, 16 bands, 171 irreducible k-points): 3 s on 4 vCPUs (Intel Xeon).", "Together these used 49 vCPU-hours."]}}